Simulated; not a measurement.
{"material": "amorphous SiO₂/largely crystalline HfO₂ with an oxide layer of 75% Nb and 25% Te", "family": "dipole layers between amorphous silica and largely crystalline hafnia", "design": {"dopant": "Te", "codopant": "Nb", "share": 75}, "added_cations_1e14_per_cm2": {"Nb": 5.44, "Te": 1.81}, "method": "Learned potentials made this structure. NEP89 quenched the two films, and PET-MAD relaxed them, and then, with every mass set to 25 u, melted the middle of the stack at 5000 K, held it at 3200 K for 4.5 ps, cooled it to 1400 K in 9 ps and then to 100 K, and relaxed it. r²SCAN at 500 eV (PAW, Γ point, dipole correction) then relaxed it for up to 12 steps, towards 0.12 eV/Å. Atoms tagged 0 stayed where the potentials put them, and those tagged 2 moved as one body. The undoped stacks' and crystalline oxides' values were calculated beforehand in the DFT code, with the same PAW files. A threshold shift is the vacuum step of a blank, which is the same stack with a layer of HfO₂, less this stack's.", "check_against_measurements": "This method missed its check: for six elements, differences between mean shifts were 0.32 V off, where 0.25 was allowed and predicting no change gives 0.44. That supports a large change's direction, and not its size. The other quantities are unchecked. No measured shift was compared for Nb. No measured shift was compared for Te.", "limits": "There is no silicon channel, gate metal or fixed charge, and the layer was put at the interface by hand. The potentials have no explicit long-range electrostatics. PET-MAD's energies favour large dipoles more than r²SCAN's do, so it probably exaggerates differences between layers. The slab's free faces can set its gap. The melt's height is fixed by an assumed volume for each oxide, which the added thickness mostly repeats.", "note": "This is one small glass. Its step scatters from glass to glass by 0.6 to 1.2 V, depending on the layer, so only the mean of many is a prediction. A state's shares are as the DFT code divides it among the atoms, and another division would give other shares.", "zero_of_the_shifts": "The blank only adds HfO₂ to HfO₂, which should shift nothing, yet its vacuum step lies 0.26 ± 0.05 V from that of the stack with no layer, for an unknown cause. So the zero of these shifts is unsure by about that much, and those from the blank were mostly more negative than the measured ones.", "threshold_shift_of_all_cells_V": {"mean": -0.487, "standard_error": 0.064, "cells": 126, "mean_from_the_stack_with_no_layer": -0.21}, "r2SCAN": {"vacuum_step_hafnia_less_silica_eV": -1.665, "slab_gap_eV": 3.143, "highest_filled_state_shares": {"Si": 0.0, "O": 0.95, "Hf": 0.04, "Nb": 0.0, "Te": 0.0}, "lowest_empty_state_shares": {"Si": 0.0, "O": 0.33, "Hf": 0.05, "Nb": 0.59, "Te": 0.03}, "threshold_shift_V": -0.64, "largest_force_left_eV_per_angstrom": 0.105, "dopants": {"Nb": {"effective_coordination_number": 4.68, "oxygen_bond_angstrom": 1.932, "share_of_its_oxygens_on_Si": 0.23, "share_of_its_oxygens_on_Hf": 0.67}, "Te": {"effective_coordination_number": 3.57, "oxygen_bond_angstrom": 1.963, "share_of_its_oxygens_on_Si": 0.29, "share_of_its_oxygens_on_Hf": 0.57}}, "Si_O_Si_bridges": 42, "oxygens_on_one_Si": 12, "O_O_bonds": 0}, "structure_from_the_learned_potentials": {"cell_angstrom": [10.5, 10.5, 30.0], "elements": "Si O Si Si Si O O Si O O Si O O O O O Si O Si O O O O Si O Si Si O O O O Si O O O Si Si Si O O O Si Si Si Si O Si O O O O O O Si O O Si O O O O O O O O O Si O O Si O O Hf Hf O O O O Hf O Hf O O O O O O O Hf O O O O Hf Hf O O O Hf Hf O O Hf Hf O O O Hf O O O O O O O Hf Hf O Hf O O O O O O O O Hf O Hf O Hf Hf O O Hf O Hf O Hf O Hf Hf O O O O O O O O O Nb Te O Nb O O O O O Nb Te O Nb O O Nb O O Nb", "tags": "000101000001100001110101011000110100001110110110101011000011010011101011212221211122111211212222122122212211221122212211112211121211211221221111111111111111111111111111111", "positions_angstrom": [[4.517, 4.554, 6.367], [3.075, 4.313, 7.061], [4.161, 9.939, 6.385], [9.448, 0.674, 12.628], [8.043, 7.101, 6.45], [4.219, 0.776, 10.419], [4.951, 3.144, 5.711], [3.866, 0.668, 8.865], [1.1, 3.578, 8.728], [8.564, 9.489, 8.816], [5.426, 1.963, 6.728], [7.868, 0.674, 13.198], [0.209, 10.325, 13.216], [9.339, 2.092, 8.456], [1.422, 2.11, 6.62], [8.844, 5.83, 5.854], [1.598, 0.598, 7.201], [9.869, 2.197, 12.989], [4.19, 0.823, 12.032], [9.122, 0.176, 11.109], [9.036, 8.365, 6.512], [9.84, 7.518, 13.673], [6.899, 2.22, 7.294], [6.903, 6.922, 10.976], [2.257, 0.732, 8.679], [5.308, 6.312, 13.63], [8.808, 9.229, 10.409], [7.51, 6.721, 7.948], [4.508, 1.939, 8.082], [8.569, 0.456, 6.559], [10.467, 8.382, 16.696], [0.109, 7.408, 12.228], [5.689, 4.797, 7.474], [4.532, 2.288, 12.647], [2.621, 10.382, 6.165], [6.006, 6.187, 8.247], [9.541, 4.578, 6.569], [8.461, 1.982, 7.074], [3.975, 7.219, 13.57], [5.828, 6.39, 9.859], [10.0, 8.288, 10.985], [9.264, 9.726, 7.349], [4.32, 3.448, 13.757], [2.465, 7.724, 13.841], [1.624, 3.633, 7.174], [4.027, 8.821, 17.138], [1.738, 0.082, 13.809], [5.227, 0.574, 5.913], [6.301, 6.898, 12.49], [0.638, 4.596, 6.31], [1.682, 7.747, 12.421], [5.017, 7.252, 7.526], [1.671, 3.312, 16.744], [6.393, 3.046, 15.888], [9.304, 4.631, 8.203], [4.519, 5.859, 5.376], [5.155, 7.275, 5.899], [0.322, 10.137, 7.393], [5.291, 10.074, 18.994], [4.933, 2.995, 15.202], [6.736, 7.377, 5.515], [8.587, 4.558, 12.856], [4.384, 8.617, 5.478], [4.37, 9.854, 8.024], [7.409, 8.487, 10.864], [9.644, 3.687, 10.617], [9.243, 5.007, 11.477], [8.979, 3.137, 6.052], [0.015, 4.764, 14.766], [10.008, 3.449, 9.088], [2.392, 9.224, 14.42], [5.183, 4.974, 18.934], [3.629, 2.756, 23.103], [3.473, 9.065, 19.186], [8.872, 1.345, 22.618], [3.631, 1.383, 24.578], [1.882, 3.873, 22.801], [0.213, 7.542, 21.039], [0.13, 2.759, 23.099], [5.796, 7.291, 18.525], [5.358, 1.062, 20.533], [8.73, 10.345, 18.634], [5.378, 1.345, 22.617], [3.627, 6.643, 24.549], [3.638, 2.516, 21.057], [0.123, 5.304, 20.279], [3.929, 1.101, 17.061], [1.884, 9.13, 22.789], [5.389, 6.352, 20.486], [1.747, 6.773, 14.933], [7.13, 4.204, 24.622], [8.964, 7.908, 19.082], [3.626, 4.201, 24.624], [0.133, 8.013, 23.07], [5.378, 5.351, 24.187], [8.878, 3.87, 22.807], [0.078, 10.399, 20.358], [3.636, 9.439, 24.608], [8.882, 0.089, 24.195], [1.977, 4.844, 15.594], [5.378, 3.871, 22.812], [0.132, 4.204, 24.616], [7.132, 8.01, 23.074], [3.588, 3.71, 19.479], [0.129, 6.643, 24.541], [5.375, 6.598, 22.595], [2.036, 5.027, 18.968], [8.85, 6.451, 20.438], [5.387, 9.128, 22.792], [1.882, 6.603, 22.591], [0.08, 0.529, 17.3], [8.372, 6.587, 16.056], [7.127, 1.385, 24.579], [0.134, 9.441, 24.608], [0.132, 1.384, 24.569], [0.083, 9.274, 18.529], [3.634, 8.011, 23.071], [7.127, 6.644, 24.55], [7.075, 3.706, 19.249], [7.395, 3.462, 14.712], [7.141, 2.529, 20.972], [0.102, 2.389, 20.974], [8.874, 6.6, 22.592], [7.136, 9.44, 24.613], [3.739, 7.774, 20.784], [0.414, 5.702, 17.077], [6.475, 4.276, 17.002], [1.881, 5.351, 24.18], [5.521, 10.408, 14.915], [7.127, 2.757, 23.104], [3.52, 0.003, 20.674], [7.207, 9.035, 19.147], [8.879, 5.351, 24.182], [2.82, 3.936, 14.07], [7.016, 7.755, 20.866], [5.385, 0.089, 24.196], [1.886, 1.347, 22.616], [8.91, 1.217, 20.423], [8.882, 9.128, 22.79], [1.885, 0.089, 24.194], [5.324, 2.493, 19.12], [1.731, 1.096, 20.512], [1.929, 1.374, 16.993], [1.975, 10.257, 18.616], [7.098, 5.223, 20.662], [0.085, 5.867, 11.709], [2.158, 2.305, 18.972], [8.705, 5.077, 18.785], [5.818, 6.485, 15.195], [1.782, 7.744, 19.072], [8.159, 5.95, 10.746], [7.167, 10.498, 20.608], [1.813, 6.434, 20.445], [6.725, 9.729, 13.643], [8.525, 2.374, 18.799], [5.475, 5.999, 17.038], [3.77, 5.57, 16.686], [2.702, 0.456, 12.542], [8.561, 10.224, 15.407], [6.776, 1.67, 16.649], [3.538, 5.302, 20.84], [5.166, 10.225, 16.812], [0.105, 4.388, 18.464], [9.375, 2.383, 15.908], [9.997, 6.96, 15.6], [6.889, 9.504, 17.168], [5.111, 4.769, 13.24], [9.258, 3.452, 14.291], [1.77, 1.13, 15.004], [5.376, 10.227, 12.374], [8.651, 0.807, 16.781]]}, "structure_after_r2SCAN": {"cell_angstrom": [10.5, 10.5, 30.0], "elements": "Si O Si Si Si O O Si O O Si O O O O O Si O Si O O O O Si O Si Si O O O O Si O O O Si Si Si O O O Si Si Si Si O Si O O O O O O Si O O Si O O O O O O O O O Si O O Si O O Hf Hf O O O O Hf O Hf O O O O O O O Hf O O O O Hf Hf O O O Hf Hf O O Hf Hf O O O Hf O O O O O O O Hf Hf O Hf O O O O O O O O Hf O Hf O Hf Hf O O Hf O Hf O Hf O Hf Hf O O O O O O O O O Nb Te O Nb O O O O O Nb Te O Nb O O Nb O O Nb", "tags": "000101000001100001110101011000110100001110110110101011000011010011101011212221211122111211212222122122212211221122212211112211121211211221221111111111111111111111111111111", "positions_angstrom": [[4.517, 4.554, 6.367], [3.075, 4.313, 7.061], [4.161, 9.939, 6.385], [9.45, 0.52, 12.594], [8.043, 7.101, 6.45], [4.229, 0.69, 10.409], [4.951, 3.144, 5.711], [3.866, 0.668, 8.865], [1.1, 3.578, 8.728], [8.564, 9.489, 8.816], [5.426, 1.963, 6.728], [7.89, 0.544, 13.206], [0.188, 10.122, 13.145], [9.339, 2.092, 8.456], [1.422, 2.11, 6.62], [8.844, 5.83, 5.854], [1.598, 0.598, 7.201], [9.9, 2.036, 12.937], [4.206, 0.626, 12.015], [9.097, 0.042, 11.089], [9.036, 8.365, 6.512], [9.697, 7.314, 13.609], [6.899, 2.22, 7.294], [6.845, 6.812, 10.99], [2.257, 0.732, 8.679], [5.199, 6.117, 13.59], [8.777, 9.111, 10.381], [7.51, 6.721, 7.948], [4.508, 1.939, 8.082], [8.569, 0.456, 6.559], [10.3, 8.014, 16.604], [0.022, 7.246, 12.19], [5.689, 4.797, 7.474], [4.428, 2.106, 12.625], [2.621, 10.382, 6.165], [6.006, 6.187, 8.247], [9.541, 4.578, 6.569], [8.461, 1.982, 7.074], [3.863, 7.015, 13.568], [5.785, 6.333, 9.851], [9.953, 8.136, 10.939], [9.264, 9.726, 7.349], [4.195, 3.267, 13.71], [2.349, 7.493, 13.847], [1.624, 3.633, 7.174], [3.934, 8.423, 17.025], [1.717, -0.165, 13.743], [5.227, 0.574, 5.913], [6.203, 6.76, 12.488], [0.638, 4.596, 6.31], [1.587, 7.58, 12.42], [5.017, 7.252, 7.526], [1.564, 2.994, 16.653], [6.268, 2.742, 15.786], [9.304, 4.631, 8.203], [4.519, 5.859, 5.376], [5.155, 7.275, 5.899], [0.322, 10.137, 7.393], [5.136, 9.702, 18.896], [4.784, 2.772, 15.156], [6.736, 7.377, 5.515], [8.497, 4.343, 12.854], [4.384, 8.617, 5.478], [4.37, 9.854, 8.024], [7.384, 8.363, 10.853], [9.589, 3.577, 10.608], [9.16, 4.852, 11.503], [8.979, 3.137, 6.052], [-0.135, 4.508, 14.772], [10.008, 3.449, 9.088], [2.268, 8.981, 14.463], [5.025, 4.605, 18.832], [3.475, 2.314, 22.994], [3.326, 8.678, 19.075], [8.718, 0.903, 22.509], [3.477, 0.941, 24.469], [1.727, 3.432, 22.692], [0.065, 7.12, 20.927], [-0.024, 2.317, 22.99], [5.689, 6.933, 18.436], [5.205, 0.665, 20.42], [8.625, 9.957, 18.552], [5.223, 0.903, 22.508], [3.472, 6.201, 24.44], [3.488, 2.095, 20.94], [-0.018, 4.894, 20.175], [3.763, 0.711, 16.942], [1.73, 8.688, 22.68], [5.248, 5.953, 20.389], [1.609, 6.5, 14.884], [6.975, 3.762, 24.513], [8.824, 7.525, 18.999], [3.472, 3.759, 24.514], [-0.022, 7.572, 22.96], [5.223, 4.91, 24.078], [8.724, 3.429, 22.698], [-0.052, 9.996, 20.258], [3.481, 8.998, 24.498], [8.728, -0.353, 24.086], [1.868, 4.579, 15.575], [5.223, 3.429, 22.702], [-0.023, 3.762, 24.507], [6.978, 7.568, 22.965], [3.444, 3.326, 19.383], [-0.026, 6.201, 24.432], [5.221, 6.156, 22.486], [1.891, 4.644, 18.874], [8.701, 6.049, 20.332], [5.232, 8.686, 22.683], [1.727, 6.161, 22.482], [-0.072, 0.138, 17.149], [8.216, 6.231, 15.969], [6.972, 0.944, 24.47], [-0.021, 8.999, 24.498], [-0.023, 0.943, 24.46], [-0.046, 8.881, 18.411], [3.479, 7.569, 22.962], [6.972, 6.202, 24.441], [6.924, 3.311, 19.149], [7.257, 3.162, 14.607], [6.99, 2.114, 20.859], [-0.053, 1.98, 20.861], [8.719, 6.158, 22.483], [6.982, 8.998, 24.504], [3.579, 7.352, 20.659], [0.266, 5.39, 17.061], [6.37, 3.943, 16.928], [1.727, 4.91, 24.071], [5.463, 10.027, 14.838], [6.972, 2.315, 22.995], [3.362, -0.419, 20.573], [7.077, 8.657, 19.056], [8.725, 4.909, 24.073], [2.692, 3.751, 14.008], [6.872, 7.344, 20.769], [5.23, -0.353, 24.087], [1.731, 0.905, 22.507], [8.773, 0.812, 20.314], [8.727, 8.686, 22.681], [1.73, -0.353, 24.084], [5.176, 2.107, 19.01], [1.59, 0.696, 20.398], [1.765, 1.04, 16.887], [1.837, 9.874, 18.488], [6.94, 4.808, 20.57], [0.01, 5.701, 11.705], [2.012, 1.925, 18.866], [8.559, 4.685, 18.694], [5.708, 6.224, 15.161], [1.644, 7.359, 18.967], [8.078, 5.81, 10.79], [7.023, 10.094, 20.508], [1.673, 6.032, 20.329], [6.788, 9.535, 13.59], [8.353, 1.96, 18.677], [5.364, 5.66, 16.958], [3.65, 5.245, 16.608], [2.754, 0.12, 12.516], [8.376, 9.846, 15.295], [6.635, 1.344, 16.512], [3.391, 4.879, 20.761], [5.02, 9.868, 16.71], [-0.053, 4.015, 18.35], [9.207, 2.006, 15.805], [9.832, 6.605, 15.489], [6.796, 9.264, 17.11], [5.001, 4.578, 13.192], [9.137, 3.176, 14.256], [1.719, 0.932, 14.893], [5.474, 10.134, 12.323], [8.472, 0.421, 16.702]]}, "run_times": ["melt and quench of 2 cells with the learned potential PET-MAD, 64 runs (171 atoms): 3,088 to 7,959 s each on 4 vCPUs (AMD EPYC, Intel Xeon).", "r²SCAN relaxation, 128 runs (171 atoms): 127 to 1,144 s each on 16 vCPUs (AMD EPYC, Intel Xeon).", "HSE06 single point, 4 runs (171 atoms): 452 to 833 s each on 16 vCPUs (AMD EPYC, Intel Xeon)."]}